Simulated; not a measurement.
{"formula": "NiTeO4", "space_group": "P2_1/c", "property": "infrared spectrum", "method": {"name": "r²SCAN+U (U = 2.4 eV on Ni), from the harmonic vibrations at Γ and the Born charges, with those charges from Berry phases, and with the electronic permittivity in HSE06", "program": "dft", "known_error": "In our tests of r²SCAN on 200 measured infrared and Raman lines of 41 crystals, half of the frequencies were within 1.6% and nine in ten within 7%, soft ones worst, but no intensity was compared with a measurement; none of those tests was on a magnet."}, "notes": ["By symmetry, the optical modes are 6Ag + 6Bg, seen in Raman spectra alone; and 11Au + 10Bu, seen in infrared spectra alone.", "Only a few kinds of bond are examined in naming a mode's motion, so it may also stretch others.", "The lines are at their harmonic, transverse frequencies. Stability away from Γ wasn't calculated. Intensities are areas, averaged over directions and for a mole of the formula as it's written. A relative one has the largest as 100, and is null where symmetry forbids the line. Brackets give the direction of the field that is absorbed. Only the main shares of the kinetic energy are given.", "The values leave out spin–orbit coupling.", "The remaining notes are on the crystal's structure and ground state.", "In our tests on oxides of divalent Mn or Ni, the gap in r²SCAN with a U was mostly too narrow, by up to 1.8 eV.", "r²SCAN+U can choose the wrong magnetic order, or give one to a crystal that really has none."], "caution": "Some of these results are doubtful; see the notes after them.", "values": {"infrared_active_lines": 21, "strongest_line_cm-1": 645, "its_intensity_km_per_mol": 629, "total_intensity_km_per_mol": 4020, "highest_polar_longitudinal_frequency_cm-1": 786, "lines": [{"frequency_cm-1": 115, "symmetry": "Ag", "relative_intensity": null, "raman_active": true, "kinetic_energy": "O 100%"}, {"frequency_cm-1": 153, "symmetry": "Au (∥ b)", "relative_intensity": 0, "raman_active": false, "kinetic_energy": "Te 56%, Ni 33%"}, {"frequency_cm-1": 160, "symmetry": "Bu (⊥ b)", "relative_intensity": 8, "raman_active": false, "kinetic_energy": "Ni 57%, Te 34%"}, {"frequency_cm-1": 173, "symmetry": "Au (∥ b)", "relative_intensity": 2, "raman_active": false, "kinetic_energy": "Ni 60%, Te 32%"}, {"frequency_cm-1": 181, "symmetry": "Bu (⊥ b)", "relative_intensity": 1, "raman_active": false, "kinetic_energy": "Ni 76%, Te 20%"}, {"frequency_cm-1": 190, "symmetry": "Au (∥ b)", "relative_intensity": 2, "raman_active": false, "kinetic_energy": "Ni 72%, Te 21%"}, {"frequency_cm-1": 255, "symmetry": "Au (∥ b)", "relative_intensity": 7, "raman_active": false, "kinetic_energy": "O 42%, Ni 37%, Te 21%"}, {"frequency_cm-1": 257, "symmetry": "Bu (⊥ b)", "relative_intensity": 31, "raman_active": false, "kinetic_energy": "O 66%, Ni 18%, Te 16%"}, {"frequency_cm-1": 261, "symmetry": "Bg", "relative_intensity": null, "raman_active": true, "kinetic_energy": "O 100%"}, {"frequency_cm-1": 270, "symmetry": "Ag", "relative_intensity": null, "raman_active": true, "kinetic_energy": "O 100%"}, {"frequency_cm-1": 278, "symmetry": "Bu (⊥ b)", "relative_intensity": 43, "raman_active": false, "kinetic_energy": "O 47%, Ni 27%, Te 26%"}, {"frequency_cm-1": 281, "symmetry": "Au (∥ b)", "relative_intensity": 76, "raman_active": false, "kinetic_energy": "O 79%"}, {"frequency_cm-1": 289, "symmetry": "Au (∥ b)", "relative_intensity": 6, "raman_active": false, "kinetic_energy": "O 54%, Te 27%, Ni 19%"}, {"frequency_cm-1": 302, "symmetry": "Bu (⊥ b)", "relative_intensity": 4, "raman_active": false, "kinetic_energy": "O 58%, Te 31%"}, {"frequency_cm-1": 333, "symmetry": "Bu (⊥ b)", "relative_intensity": 43, "raman_active": false, "kinetic_energy": "Ni 51%, O 25%, Te 24%"}, {"frequency_cm-1": 354, "symmetry": "Au (∥ b)", "relative_intensity": 4, "raman_active": false, "kinetic_energy": "Te 54%, Ni 36%"}, {"frequency_cm-1": 390, "symmetry": "Bg", "relative_intensity": null, "raman_active": true, "kinetic_energy": "O 100%"}, {"frequency_cm-1": 396, "symmetry": "Ag", "relative_intensity": null, "raman_active": true, "kinetic_energy": "O 100%"}, {"frequency_cm-1": 418, "symmetry": "Bg", "relative_intensity": null, "raman_active": true, "kinetic_energy": "O 100%"}, {"frequency_cm-1": 464, "symmetry": "Bu (⊥ b)", "relative_intensity": 93, "raman_active": false, "kinetic_energy": "O 80%"}, {"frequency_cm-1": 495, "symmetry": "Au (∥ b)", "relative_intensity": 0, "raman_active": false, "kinetic_energy": "O 92%"}, {"frequency_cm-1": 516, "symmetry": "Ag", "relative_intensity": null, "raman_active": true, "kinetic_energy": "O 100%"}, {"frequency_cm-1": 517, "symmetry": "Au (∥ b)", "relative_intensity": 33, "raman_active": false, "kinetic_energy": "O 89%"}, {"frequency_cm-1": 525, "symmetry": "Bu (⊥ b)", "relative_intensity": 59, "raman_active": false, "kinetic_energy": "O 79%, Te 20%"}, {"frequency_cm-1": 564, "symmetry": "Bg", "relative_intensity": null, "raman_active": true, "kinetic_energy": "O 100%"}, {"frequency_cm-1": 628, "symmetry": "Bg", "relative_intensity": null, "raman_active": true, "kinetic_energy": "O 100%", "motion": "stretches Te–O"}, {"frequency_cm-1": 635, "symmetry": "Ag", "relative_intensity": null, "raman_active": true, "kinetic_energy": "O 100%", "motion": "stretches Te–O"}, {"frequency_cm-1": 645, "symmetry": "Bu (⊥ b)", "relative_intensity": 100, "raman_active": false, "kinetic_energy": "O 93%", "motion": "stretches Te–O"}, {"frequency_cm-1": 664, "symmetry": "Au (∥ b)", "relative_intensity": 89, "raman_active": false, "kinetic_energy": "O 93%", "motion": "stretches Te–O"}, {"frequency_cm-1": 716, "symmetry": "Ag", "relative_intensity": null, "raman_active": true, "kinetic_energy": "O 100%", "motion": "stretches Te–O"}, {"frequency_cm-1": 743, "symmetry": "Bu (⊥ b)", "relative_intensity": 35, "raman_active": false, "kinetic_energy": "O 89%", "motion": "stretches Te–O"}, {"frequency_cm-1": 745, "symmetry": "Au (∥ b)", "relative_intensity": 1, "raman_active": false, "kinetic_energy": "O 89%", "motion": "stretches Te–O"}, {"frequency_cm-1": 767, "symmetry": "Bg", "relative_intensity": null, "raman_active": true, "kinetic_energy": "O 100%", "motion": "stretches Te–O"}]}, "structure": {"cell": {"a": 5.547, "b": 4.662, "c": 5.568, "beta": 113.33}, "sites": [["Ni", "2a", 0, 0, 0], ["Te", "2d", 0.5, 0, 0.5], ["O", "4e", 0.1748, 0.1823, 0.3617], ["O", "4e", 0.3518, 0.7187, 0.6706]], "relaxed_in": "r²SCAN+U (U = 2.4 eV on Ni)", "starting_structure": "a calculated one from the Materials Project"}, "ground_state": {"method": "r²SCAN+U", "program": "dft", "energy_above_hull_meV_per_atom": 0, "magnetic_order": "antiferromagnetic"}, "notes_on_the_results": {"notes": ["The field's k-mesh was a little too coarse. So HSE06's response is corrected by half of the change that PBEsol+U shows from that mesh to a converged one, since HSE06's electronic permittivity changed by about that share in our tests. Uncorrected, the mean electronic permittivity is 4.24. In our tests HSE06's electronic permittivity was 5% below the measured one in MnO, and 7 to 25% below PBEsol+U's in four oxides.", "The second strongest line, at 464 cm⁻¹, is 93% as strong as the strongest, so a small error could make them change places.", "The Born charges, as means over directions and each element's atoms, are 2.19 for Ni, 5.44 for Te and −1.91 for O. A line's dipole needn't follow from the mean Born charges, since their principal values run from 1.46 to 2.76 for Ni, from 4.08 to 6.53 for Te and from −3.37 to −1.18 for O."]}, "run_times": {"this_property": ["r²SCAN+U finite-difference Γ-point phonons with their ground state (24 atoms, 60 k-points, spin-polarised): 16 s on one H100 GPU.", "r²SCAN+U single point with Berry-phase polarisation, 19 runs (24 atoms, 126 k-points, spin-polarised): 1.7 to 6.2 min each on 4 vCPUs, summing to 63 min.", "HSE06 single point (24 atoms, 18 k-points, spin-polarised): 20 s on 16 vCPUs (AMD EPYC).", "HSE06 DFPT permittivity and Born charges with their ground state (24 atoms, 18 k-points, spin-polarised): 26 min on 32 vCPUs (Intel Xeon).", "PBEsol+U single point, 2 runs (24 atoms, spin-polarised): 18 s (32 k-points) and 47 s (150 k-points) on 4 vCPUs (Intel Xeon).", "PBEsol+U single point with band energies, 2 runs (24 atoms, 150 k-points, spin-polarised): 31 s (bands at 5 k-points) and 80 s (bands at 84 k-points) on 4 vCPUs.", "PBEsol+U DFPT permittivity and Born charges with their ground state (24 atoms, 18 k-points, spin-polarised): 3.9 min on 4 vCPUs (AMD EPYC 9R45).", "PBEsol+U DFPT permittivity and Born charges with their ground state (24 atoms, 105 k-points, 192-point k-mesh for the field's response in a reduced basis, spin-polarised): 3.6 min on one H100 GPU.", "Together these used 18 vCPU-hours and 3.9 min of an H100."]}}